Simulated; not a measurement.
{"formula": "SrAl2H2", "space_group": "P-3m1", "property": "Bader charges", "method": {"name": "r²SCAN, with Bader's analysis of the density", "program": "our DFT code", "known_error": "In our tests on over 100 crystals, our DFT code's and VASP's mean charges of an element differed by 0.01 e in the median, and by about 0.3 e at most, in perchlorates, where our DFT code's match a calculation with all the electrons."}, "notes": ["A Bader charge is not an oxidation state: in a salt it's usually smaller, and in an alloy it also counts how the atoms share the space.", "Our own script averages the atoms' charges, and gives any maximum of the density on a bond between two like atoms of a non-metal or metalloid to those atoms.", "Electrons between the atoms, as in an electride, count as an atom's unless the density has a maximum there."], "structure": {"cell": {"a": 4.52, "c": 4.77}, "sites": [["Sr", "1a", 0, 0, 0], ["Al", "2d", "1/3", "2/3", 0.4592], ["H", "2d", "1/3", "2/3", 0.1031]], "relaxed_in": "r²SCAN", "starting_structure": "a measured one, of the deuterated compound, from the Crystallography Open Database"}, "values": {"mean_charges_e": {"Sr": 1.46, "Al": 0.1, "H": -0.83}, "mean_basin_volumes_Å3": {"Sr": 19.3, "Al": 21.8, "H": 10.7}}, "ground_state": {"method": "r²SCAN", "program": "our DFT code", "energy_above_hull_meV_per_atom": 29, "magnetic_order": "none"}, "run_times": {"this_property": ["Our DFT code, r²SCAN single point with Bader charges (5 atoms, 1,152 k-points): 7 s on 4 vCPUs (AMD EPYC)."]}}